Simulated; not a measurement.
{"formula": "Sc3P2Se", "space_group": "I4/mmm", "property": "relaxed structure and formation energy", "method": {"name": "r²SCAN", "program": "dft", "known_error": "On compounds other than oxides and halides in our tests, it missed measured formation enthalpies by 0.06 eV per atom and volumes by 1.6% on average. Its competing phases and elements may have used any of our builds. Put on one zero, their energies agreed within 0.13 meV per atom in nine of ten, but about one magnetic run in fifty ended in another state."}, "notes": ["A learned potential took the relaxation's first steps, and DFT finished it. No distortion of lower symmetry was looked for, except any that an order of spins or orbitals brings, so the crystal may be unstable against one.", "The hull is built from a list of measured and predicted phases of these elements, in the same method. Most of those were relaxed by a learned potential and then loosely by DFT, which in a few left the potential's cell as it was.", "In our tests the cohesive energies of 22 transition metals missed by 0.4 eV per atom on average, and a compound carries its elements' errors in proportion.", "The states at the Fermi level are averaged over about 0.1 eV.", "A label such as Sc1 counts that element's sites, in the structure's order.", "The formation energy is relative to hcp Sc (ferromagnetic in r²SCAN, unlike the real metal; the moments lower that metal by about 40 meV per Sc atom), black P (measured enthalpies usually start from red P or else from white P, which lies higher) and trigonal Se."], "caution": "Some of these results are doubtful; see the notes after them.", "values": {"formation_energy_eV_per_atom": -1.789, "energy_above_hull_meV_per_atom": 36, "cohesive_energy_eV_per_atom": 5.35, "band_gap_eV": 0.0, "states_at_fermi_level_per_eV_per_atom": 0.27, "unenhanced_sommerfeld_coefficient_mJ_per_K2_per_mol_of_atoms": 0.64, "density_g_per_cm3": 3.96, "volume_Å3_per_atom": 19.25, "magnetic_order": "none", "dimensions_of_bonding": 3, "is_polar": false, "nearest_neighbours_Å": {"Sc–P": 2.62, "Sc–Se": 2.68}, "neighbours": {"Sc1": "2 P at 2.65 Å and 4 Se at 2.68 Å [ScP₂Se₄ octahedron]", "Sc2": "5 P (1 at 2.62 and 4 at 2.68 Å), 1 Se at 2.77 Å and 4 Sc at 3.66 Å [ScP₅Se octahedron]", "P": "6 Sc (1 at 2.62, 1 at 2.65 and 4 at 2.68 Å)", "Se": "6 Sc (4 at 2.68 and 2 at 2.77 Å)"}, "lowest_mixture_of_other_formulas": [{"formula": "Sc6P5Se", "space_group": "C2/m", "share_of_atoms": 0.5, "formation_energy_eV_per_atom": -1.769, "structure_is_from": "Alexandria"}, {"formula": "Sc2PSe", "space_group": "P6_3/mmc", "share_of_atoms": 0.5, "formation_energy_eV_per_atom": -1.861, "structure_is_by_analogy": true}], "energy_above_that_mixture_meV_per_atom": 26}, "structure": {"cell": {"a": 3.791, "c": 16.073}, "sites": [["Sc", "2a", 0, 0, 0], ["Sc", "4e", 0, 0, 0.3274], ["P", "4e", 0, 0, 0.1646], ["Se", "2b", 0, 0, 0.5]], "relaxed_in": "r²SCAN", "before_relaxation": {"source": "a calculated one from the Alexandria database", "space_group": "I4/mmm", "cell": {"a": 3.793, "c": 16.087}, "sites": [["Sc", "2a", 0, 0, 0], ["Sc", "4e", 0, 0, 0.3273], ["P", "4e", 0, 0, 0.1646], ["Se", "2b", 0, 0, 0.5]]}}, "notes_on_the_results": {"notes": ["Through its 2 P and 4 Se, Sc1 shares edges with 12 Sc, and corners with 6 Sc (Sc–P/Se–Sc 180°). Through its 5 P and 1 Se, Sc2 shares edges with 12 Sc, and corners with 6 Sc (Sc–P/Se–Sc 175 to 180°).", "The crystal lies 36 meV per atom above another structure of this formula, one built by analogy with a form of Sc₃P₂Te, in space group P6_3/mmc. That structure has a formation energy of −1.825 eV per atom and 19.4 Å³ per atom, and is listed with 12 atoms in its primitive cell. On its own mesh of k-points, that structure's gap is zero in r²SCAN.", "No lower state came from starting with parallel or opposed spins."]}, "run_times": {"relaxation_and_ground_state": ["The learned potential PET-MAD, first guess at the structure, which DFT may not use (6 atoms): 9 s on 4 vCPUs (Intel Xeon).", "r²SCAN single point, 10 runs: from 7 s (6 atoms, 243 k-points, light settings) to 27 s (12 atoms, 196 k-points, spin-polarised, light settings) on 4 vCPUs (Intel Xeon), summing to 1.9 min.", "r²SCAN single point, 2 runs (12 atoms, spin-polarised, light settings): 10 s (200 k-points) and 23 s (288 k-points) on 16 vCPUs (Intel Xeon).", "r²SCAN relaxation (6 atoms, 400 k-points, 4 steps): 13 s on 4 vCPUs (Intel Xeon).", "r²SCAN single point with band energies (6 atoms, 512 k-points, bands at 172 k-points): 19 s on 4 vCPUs (Intel Xeon).", "Together these used 19 vCPU-minutes."]}}